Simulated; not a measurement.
{"formula": "Ca2MgWO6", "space_group": "P2_1/c", "property": "surface energy and band edges", "of": {"face": "(0 1 0)", "termination": "O, with O at 0.49 Å beneath it as cut"}, "method": {"name": "r²SCAN on a slab, with HSE06 for the band edges that are marked so", "program": "dft", "known_error": "In our tests on ten faces, ionisation energies were on average 0.4 eV off in HSE06 and 0.8 in r²SCAN, and up to 1.1 and 1.7 too low (MgO), and seven faces' affinities 0.3 and 0.4 eV off on average, and up to 0.9 and 1.2; the surface energy is untested."}, "notes": ["The band edges are the crystal's own, and leave out the face's states in the gap.", "The cut isn't flat, but goes round some atoms.", "The cut breaks 19.2 Ca–O (2.36 to 2.73 Å) and 9.6 Mg–O (2.08 to 2.09 Å) bonds per nm², for the two new faces together.", "The slab is bare and stoichiometric. A learned potential (PET-OMat) chose its cut and starting positions, from which r²SCAN relaxed it, with its middle held. A reconstruction may have been missed.", "The values leave out spin–orbit coupling.", "The remaining notes are on the crystal's structure and ground state.", "In a wide-gap oxide of Ti, V, Nb, Ta, Mo or W, the gap in r²SCAN is typically 0 to 15% below the measured edge of absorption, by our tests."], "caution": "Some of these results are doubtful; see the notes after them.", "values": {"surface_energy_J_per_m2": 1.26, "ionisation_energy_eV": 7.31, "electron_affinity_eV": 3.48, "ionisation_energy_hse06_eV": 8.06, "electron_affinity_hse06_eV": 3.19, "gap_at_face_eV": 3.13, "filled_surface_states_above_valence_top_eV": 0.69, "tensile_surface_stress_averaged_over_directions_N_per_m": 0.1, "outer_atoms_move_out_from_slab_middle_A": {"O": -0.09}}, "structure": {"cell": {"a": 5.402, "b": 5.556, "c": 9.396, "beta": 124.95}, "sites": [["Ca", "4e", 0.2362, 0.0509, 0.7478], ["Mg", "2a", 0, 0, 0], ["W", "2d", 0.5, 0, 0.5], ["O", "4e", 0.17, 0.1953, 0.4563], ["O", "4e", 0.2589, 0.7162, 0.4509], ["O", "4e", 0.3483, 0.0276, 0.2595]], "relaxed_in": "r²SCAN", "starting_structure": "a measured one from the Crystallography Open Database", "slab": {"atoms": 60, "thickness_A": 16.7, "surface_cell": {"a": 5.4, "b": 7.7, "gamma": 90.1}}}, "ground_state": {"method": "r²SCAN", "program": "dft", "energy_above_hull_meV_per_atom": 0, "magnetic_order": "none"}, "notes_on_the_results": {"notes": ["The surface stress isn't converged with thickness: a thinner slab gives -0.3 N/m."]}, "run_times": {"this_property": ["The learned potential PET-OMat, first guess at the structure, which DFT may not use (20 atoms): 14 s on 4 vCPUs (Intel Xeon).", "The learned potential PET-OMat, screening and relaxations of candidate slabs, 3 runs (at most 128 atoms): from 92 s (1 face) to 19 min (14 faces) on 16 vCPUs, summing to 23 min.", "r²SCAN relaxation in a fixed cell (40 atoms, 9 k-points, cell with vacuum, 8 steps): 53 s on 4 vCPUs (AMD EPYC 9R45).", "r²SCAN relaxation in a fixed cell, 7 runs (9 k-points, cell with vacuum): from 18 s (40 atoms, 6 steps) to 89 s (60 atoms, 10 steps) on 16 vCPUs, summing to 5.7 min.", "r²SCAN single point, 7 runs: from 11 s (20 atoms, 60 k-points) to 64 s (40 atoms, 12 k-points, cell with vacuum) on 4 vCPUs, summing to 4.0 min.", "r²SCAN single point, 9 runs (cell with vacuum): from 17 s (40 atoms, 9 k-points) to 62 s (60 atoms, 16 k-points) on 16 vCPUs (AMD EPYC), summing to 5.2 min.", "r²SCAN single point with band energies, 4 runs (60 atoms, cell with vacuum): from 82 s (12 k-points, bands at 22 k-points) to 2.0 min (16 k-points, bands at 38 k-points) on 16 vCPUs (AMD EPYC), summing to 6.2 min.", "r²SCAN single point with band energies, 2 runs (20 atoms, bands at 1 k-point): 9 s (24 k-points) and 14 s (36 k-points) on 4 vCPUs (AMD EPYC).", "HSE06 single point with band energies (20 atoms, 24 k-points, bands at 4 k-points): 22 s on 16 vCPUs (AMD EPYC).", "HSE06 single point, 4 runs (40 atoms, cell with vacuum): from 4.9 min (9 k-points) to 7.6 min (6 k-points) on 16 vCPUs (AMD EPYC), summing to 25 min.", "Together these used 18 vCPU-hours.", "These runs were for 4 cuts of its faces together."]}}